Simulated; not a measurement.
{"formula": "Ba5As2O2", "space_group": "Ima2", "property": "effective masses", "method": {"name": "r²SCAN+rVV10 without spin–orbit coupling or phonons, as the bare bands' conductivity masses, averaged over each edge's carriers at 300 K", "program": "The DFT code and BoltzTraP2 26.3.1", "known_error": "In our tests against HSE06 with spin–orbit coupling, r²SCAN's mean masses were 8% off for the electrons of 12 semiconductors and 13% off for the holes of nine, which were mostly too light."}, "notes": ["A carrier's mass is the harmonic mean over directions.", "The distance to the next band is the least at one k-point, among the states within 0.1 eV of the edge.", "Coordinates of k are in the reciprocal axes of the conventional cell.", "The remaining notes are on the crystal's structure and ground state.", "The gap in r²SCAN+rVV10 is typically 20 to 30% too narrow, by our tests."], "values": {"electron_mass_mₑ": 0.36, "electron_masses_by_direction_mₑ": {"along a": 0.25, "along c": 0.45, "along b": 0.49}, "electron_density_of_states_mass_mₑ": 0.34, "effective_density_of_conduction_states_at_300_K_per_cm3": 5.1e+18, "conduction_bottom_at": "Γ", "distance_to_the_next_conduction_band_eV": 0.16, "hole_mass_mₑ": 1.2, "hole_masses_by_direction_mₑ": {"along a": 0.72, "along c": 1.6, "along b": 2.5}, "hole_density_of_states_mass_mₑ": 3.5, "effective_density_of_valence_states_at_300_K_per_cm3": 1.7e+20, "valence_top_at": "near k = (0, 0.09, 0.22)", "distance_to_the_next_valence_band_eV": 0.01}, "structure": {"cell": {"a": 20.949, "b": 7.514, "c": 7.258}, "sites": [["Ba", "4b", 0.25, 0.1224, 0], ["Ba", "8c", 0.0109, 0.2456, 0.1398], ["Ba", "8c", 0.1413, 0.5526, 0.9161], ["As", "8c", 0.1092, 0.5158, 0.3832], ["O", "4a", 0, 0, 0.3949], ["O", "4b", 0.25, 0.0694, 0.3518]], "relaxed_in": "r²SCAN+rVV10", "starting_structure": "a calculated one from the Open Quantum Materials Database"}, "ground_state": {"method": "r²SCAN+rVV10", "program": "dft", "energy_above_hull_meV_per_atom": 21, "magnetic_order": "none"}, "run_times": {"this_property": ["r²SCAN+rVV10 single point with band energies, 6 runs (18 atoms, 24 k-points): from 16 s (bands at 26 k-points) to 1.8 min (bands at 320 k-points) on 16 vCPUs (AMD EPYC), summing to 6.5 min.", "r²SCAN+rVV10 single point with band energies (18 atoms, 24 k-points, bands at 1 k-point): 19 s on 4 vCPUs (AMD EPYC).", "BoltzTraP2, band interpolation and Boltzmann transport (18 atoms, 9 bands, 479 irreducible k-points): 12 s on 4 vCPUs (Intel Xeon).", "Together these used 1.8 vCPU-hours."]}}